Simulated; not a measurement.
{"formula": "Y4C5", "space_group": "Pbam", "property": "electron–phonon coupling and superconductivity", "method": {"name": "An attempt at harmonic phonons and their coupling to the electrons by linear response in r²SCAN, without spin–orbit coupling", "program": "dft", "known_error": "In our tests, several metals that have been made had an imaginary phonon in PBEsol, and of the 48 that didn't, three had one in r²SCAN."}, "structure": {"cell": {"a": 6.592, "b": 11.963, "c": 3.673}, "sites": [["Y", "4g", 0.1067, 0.1957, 0], ["Y", "4h", 0.2434, 0.9574, 0.5], ["C", "2a", 0, 0, 0], ["C", "4h", 0.0992, 0.656, 0.5], ["C", "4h", 0.1387, 0.7645, 0.5]], "relaxed_in": "r²SCAN", "starting_structure": "a calculated one from the Materials Project"}, "values": {"electron_phonon_coupling_lambda": null, "superconducting_temperature_K": null}, "ground_state": {"method": "r²SCAN", "program": "dft", "energy_above_hull_meV_per_atom": 0, "magnetic_order": "none"}, "notes_on_the_results": {"notes": ["No value is given. In r²SCAN it has an imaginary harmonic phonon, of 16.0i meV at Γ. The crystal may distort, or be held by its atoms' own motion, or the functional may be wrong. In that phonon, C has 98% of the atoms' mean square displacement. That displacement is 96% along a. Of the mean square motion between C and its nearest neighbours (Y and C), 4% is along the bonds and the rest across them. The run stops at the first phonon past about 2.5i meV, so any that it hadn't reached may be more strongly imaginary."]}, "run_times": {"this_property": ["r²SCAN single point, 2 runs (18 atoms): 7 s (36 k-points) and 19 s (300 k-points) on 4 vCPUs.", "r²SCAN relaxation (18 atoms, 120 k-points, 2 steps): 13 s on 4 vCPUs (Intel Xeon 6975P-C).", "r²SCAN DFPT electron–phonon coupling with its ground state, Boltzmann resistivity and Eliashberg equations, stopped early after an imaginary phonon (18 atoms, 162 k-points, 6-point q-mesh): 6.3 min on 60 vCPUs (AMD EPYC).", "Together these used 6.3 vCPU-hours."]}}